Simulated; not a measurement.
{"formula": "BaZrS3", "space_group": "Pnma", "property": "relaxed structure and ground state", "method": {"name": "PBE", "program": "VASP 6.6.1", "in_general": "The crystal is relaxed with density functional theory in VASP, a plane-wave PAW code, using PBE, a GGA functional, with spin. DFT starts from a learned potential's guess (PET-MAD or PET-OMat) where that lies near the starting structure, and from the starting structure too where the guess goes far. A few collinear magnetic orders are tried wherever a moment survives, and the relaxation keeps the starting symmetry unless such an order lowers it. All this is at 0 K, for perfectly ordered crystals, without zero-point energy, spin–orbit coupling, a Hubbard U or long-range dispersion forces. VASP gives the energies, forces and stresses, and our own optimiser moves the atoms and the cell, with the stress corrected for the finite cutoff."}, "structure": {"cell": {"a": 7.166, "b": 10.036, "c": 7.034}, "sites": [["Ba", "4c", 0.0513, 0.25, 0.4885], ["Zr", "4a", 0, 0, 0], ["S", "4c", 0.4928, 0.25, 0.5657], ["S", "8d", 0.2103, 0.5344, 0.7102]], "relaxed_in": "PBE", "starting_structure": "a calculated one from the Materials Project", "before_relaxation": {"space_group": "Pnma", "cell": {"a": 7.134, "b": 10.042, "c": 7.064}, "sites": [["Ba", "4c", 0.043, 0.25, 0.4912], ["Zr", "4a", 0, 0, 0], ["S", "4c", 0.4942, 0.25, 0.5609], ["S", "8d", 0.2133, 0.5318, 0.7134]]}}, "values": {"volume_Å3_per_atom": 25.29, "density_g_per_cm3": 4.26, "formation_energy_eV_per_atom": -1.856, "band_gap_eV": 1.06, "least_direct_gap_eV": 1.06, "magnetic_order": "none"}, "notes_on_the_results": {"notes": ["Relaxed BaZrS₃: space group Pnma, 20 atoms in the primitive cell, 25.29 Å³ per atom, 4.26 g/cm³", "Neighbours: Ba has 10 S (8 at 3.16 to 3.45 and 2 at 3.92 to 4.04 Å) [2 more S at 4.31 Å]. Zr has 6 S (2 at 2.55, 2 at 2.56 and 2 at 2.57 Å) [ZrS₆ octahedron]. S1 has 2 Zr at 2.55 Å (159° apart) and 4 Ba (2 at 3.16 to 3.21 and 2 at 3.92 to 4.04 Å). S2 has 2 Zr at 2.56 and 2.57 Å (156° apart) and 3 Ba (1 at 3.19, 1 at 3.38 and 1 at 3.45 Å).", "Formation energy: −1.856 eV per atom, from bcc Ba (space group Im-3m), hcp Zr (space group P6_3/mmc) and orthorhombic S₈ (space group Fddd).", "Magnetism: no moments survive from a start with parallel spins.", "Band gap (PBE): 1.06 eV, direct, at Γ."]}, "run_times": {"this_calculation": ["VASP, PBE single point, 2 runs (20 atoms): 85 s (36 k-points) and 2.0 min (18 k-points, spin-polarised, light settings) on 32 vCPUs (AMD EPYC).", "The learned potential PET-OMat, finite-difference Hessian to precondition DFT's relaxation (20 atoms): 8 s on 4 vCPUs (Intel Xeon).", "VASP, PBE relaxation (20 atoms, 18 k-points, 2 steps): 1.9 min on 32 vCPUs (AMD EPYC).", "VASP, PBE single point with band energies (20 atoms, 24 k-points, bands at 60 k-points): 3.6 min on 32 vCPUs (AMD EPYC).", "Together these used 4.8 vCPU-hours."]}}